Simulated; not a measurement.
{"formula": "NiRh2Pd", "space_group": "P4/mmm", "property": "relaxed structure and formation energy", "method": {"name": "r²SCAN", "program": "dft", "known_error": "On magnetic metals in our tests, it missed measured formation enthalpies by 0.08 eV per atom and volumes by 2% on average. Its competing phases and elements may have used any of our builds. Put on one zero, their energies agreed within 0.13 meV per atom in nine of ten, but about one magnetic run in fifty ended in another state."}, "notes": ["A learned potential took the relaxation's first steps, and DFT finished it. No distortion of lower symmetry was looked for, except any that an order of spins or orbitals brings, so the crystal may be unstable against one.", "The hull is built from a list of measured and predicted phases of these elements, in the same method. Most of those were relaxed by a learned potential and then loosely by DFT, which in a few left the potential's cell as it was.", "In our tests the cohesive energies of 22 transition metals missed by 0.4 eV per atom on average, and a compound carries its elements' errors in proportion.", "The states at the Fermi level are averaged over about 0.1 eV.", "The formation energy is relative to ferromagnetic fcc Ni, fcc Rh and fcc Pd (ferromagnetic in r²SCAN, unlike the real metal; the moments lower that metal by about 10 meV per Pd atom).", "Our list of phases has no other structure of this formula, so none was compared.", "The calculation leaves out spin–orbit coupling, which is strong on Rh, and can change or remove the moments, and with them the order and any gap.", "r²SCAN can give a metal moments that are too large, or that the real one lacks, and can choose the wrong order."], "caution": "Some of these results are doubtful; see the notes after them.", "structure": {"cell": {"a": 2.666, "c": 7.589}, "sites": [["Ni", "1a", 0, 0, 0], ["Rh", "2h", 0.5, 0.5, 0.233], ["Pd", "1b", 0, 0, 0.5]], "relaxed_in": "r²SCAN", "before_relaxation": {"source": "a calculated one from the Alexandria database", "space_group": "P4/mmm", "cell": {"a": 2.726, "c": 7.389}, "sites": [["Ni", "1a", 0, 0, 0], ["Rh", "2h", 0.5, 0.5, 0.2297], ["Pd", "1b", 0, 0, 0.5]]}}, "values": {"formation_energy_eV_per_atom": 0.067, "energy_above_hull_meV_per_atom": 75, "cohesive_energy_eV_per_atom": 4.84, "band_gap_eV": 0.0, "states_at_fermi_level_per_eV_per_atom": 1.15, "unenhanced_sommerfeld_coefficient_mJ_per_K2_per_mol_of_atoms": 2.71, "density_g_per_cm3": 11.42, "volume_Å3_per_atom": 13.48, "magnetic_order": "ferromagnetic", "kind_of_order_is_decided_in_this_method": false, "net_moment_μB_per_formula_unit": 3.34, "dimensions_of_bonding": 3, "is_polar": false, "nearest_neighbours_Å": {"Ni–Rh": 2.58, "Pd–Pd": 2.67}, "neighbours": {"Ni": "8 Rh at 2.58 Å and 4 Ni at 2.67 Å [cuboctahedron]", "Rh": "4 Ni at 2.58 Å, 4 Rh at 2.67 Å and 4 Pd at 2.77 Å [cuboctahedron]", "Pd": "4 Pd at 2.67 Å and 8 Rh at 2.77 Å [cuboctahedron]"}, "shortest_distances_of_other_pairs_Å": {"Ni–Pd": 3.79}, "lowest_mixture_of_other_formulas": [{"formula": "Rh", "share_of_atoms": 0.458}, {"formula": "NiPd3", "space_group": "P4/mmm", "share_of_atoms": 0.333, "formation_energy_eV_per_atom": -0.023, "structure_is_by_analogy": true}, {"formula": "Ni4Rh", "space_group": "I4/m", "share_of_atoms": 0.208, "formation_energy_eV_per_atom": -0.002, "structure_is_from": "Alexandria"}], "energy_above_that_mixture_meV_per_atom": 75}, "notes_on_the_results": {"notes": ["The magnetic order is undecided, since the lowest states are too close to rank with confidence."]}, "run_times": {"relaxation_and_ground_state": ["The learned potential PET-OMat, first guess at the structure, which DFT may not use (4 atoms): 12 s on 4 vCPUs (Intel Xeon).", "r²SCAN single point, 20 runs: from 9 s (4 atoms, 243 k-points, spin-polarised) to 33 s (8 atoms, 512 k-points, spin-polarised, light settings) on 4 vCPUs, summing to 5.5 min.", "r²SCAN single point, 5 runs (8 atoms, spin-polarised): from 5 s (432 k-points, light settings) to 17 s (1,944 k-points) on 16 vCPUs, summing to 55 s.", "r²SCAN relaxation, 2 runs (4 atoms, 726 k-points): 16 s (6 steps) and 36 s (spin-polarised, 8 steps) on 4 vCPUs (Intel Xeon).", "r²SCAN relaxation, 3 runs (spin-polarised): from 15 s (8 atoms, 392 k-points, 5 steps) to 30 s (4 atoms, 3,888 k-points, 4 steps) on 16 vCPUs (AMD EPYC), summing to 66 s.", "r²SCAN single point with band energies (4 atoms, 3,888 k-points, bands at 333 k-points, spin-polarised): 20 s on 16 vCPUs (Intel Xeon).", "Together these used 64 vCPU-minutes."]}}